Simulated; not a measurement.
{"formula": "Ba4ScIr3O12", "space_group": "R-3m", "property": "band gap", "method": {"name": "HSE06, without phonons or spin–orbit coupling", "program": "dft", "known_error": "In our one test on a magnet of a 4d or 5d metal HSE06's gap was about 2 eV wider than the measured one, and in 44 magnetic insulators of 3d metals it missed by 0.7 eV on average."}, "notes": ["Whether the gap is direct is judged in the zone of the magnetic cell, which is twice as large as the crystal's primitive cell and folds its bands.", "HSE06 with spin–orbit coupling isn't set up here for magnets.", "Spin–orbit coupling, which is left out, may change this gap.", "An atomic sphere holds only a third to three quarters of a 4d or 5d ion's spin.", "The remaining notes are on the crystal's structure and ground state.", "Without a U, r²SCAN can turn an insulating oxide or halide with moments into a metal.", "The magnetic orders were compared without spin–orbit coupling, which is strong on Ir, and can change which is lowest.", "r²SCAN can give a metal moments that are too large, or that the real one lacks, and can choose the wrong order."], "caution": "Some of these results are doubtful; see the notes after them.", "structure": {"cell": {"a": 5.798, "c": 28.837}, "sites": [["Ba", "6c", 0, 0, 0.1265], ["Ba", "6c", 0, 0, 0.2889], ["Sc", "3a", 0, 0, 0], ["Ir", "3b", 0, 0, 0.5], ["Ir", "6c", 0, 0, 0.4122], ["O", "18h", 0.1579, 0.8421, 0.4566], ["O", "18h", 0.1621, 0.8379, 0.6256]], "relaxed_in": "r²SCAN", "starting_structure": "a guess, made by putting other elements into another crystal's structure, and relaxing or resizing it with learned potentials"}, "values": {"band_gap_eV": 0.94, "gap_type": "direct", "least_direct_gap_eV": 0.94, "band_gap_with_spin_orbit_eV": null, "sizes_of_the_largest_moments_within_atomic_spheres_μB": {"Ir": 0.63, "O": 0.13}}, "ground_state": {"method": "r²SCAN", "program": "dft", "energy_above_hull_meV_per_atom": 0, "band_gap_eV": 0.0, "band_gap_with_spin_orbit_eV": 0.0, "magnetic_order": "antiferromagnetic"}, "notes_on_the_results": {"notes": ["HSE06's state is the lower of two that were found with the d or f orbitals filled differently, by 19 meV per atom.", "HSE06 can hold up moments and open a false gap in a compound of a 4d or 5d metal that is really a metal, as many ruthenates and molybdates are.", "The structure was relaxed as a metal's, since r²SCAN leaves it no gap.", "The remaining notes are on the crystal's structure and ground state.", "The Ir ions lie on a symmetry axis and, by a rough count from the net moment, may have their d level partly filled. Uniform strains that split it led to no clearly lower state, but no run started from a Jahn–Teller distortion that alternates from ion to ion. So r²SCAN could have missed a gap that needs such a distortion, or an order of the orbitals or charges."]}, "run_times": {"this_property": ["HSE06 single point with band energies (40 atoms, 25 k-points, bands at 8 k-points, spin-polarised): 23 min on 32 vCPUs (AMD EPYC).", "PBEsol+U single point, 4 runs (40 atoms, 16 k-points, spin-polarised): 19 to 59 s each on 4 vCPUs (AMD EPYC), summing to 2.6 min.", "PBEsol+U search for the lowest filling of the orbitals (40 atoms, 16 k-points, spin-polarised, light settings): 6.9 min on 16 vCPUs (AMD EPYC).", "HSE06 single point with band energies, 2 runs (40 atoms, 25 k-points, spin-polarised): 4.5 min (bands at 8 k-points) and 4.8 min (bands at 7 k-points) on 32 vCPUs (AMD EPYC).", "Together these used 19 vCPU-hours."]}}